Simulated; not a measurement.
{"formula": "NbVP", "space_group": "P-62m", "property": "relaxed structure and formation energy", "method": {"name": "r²SCAN", "program": "dft", "known_error": "On compounds other than oxides and halides in our tests, it missed measured formation enthalpies by 0.06 eV per atom and volumes by 1.6% on average. Its competing phases and elements may have used any of our builds. Put on one zero, their energies agreed within 0.13 meV per atom in nine of ten, but about one magnetic run in fifty ended in another state."}, "notes": ["A learned potential took the relaxation's first steps, and DFT finished it. No distortion of lower symmetry was looked for, except any that an order of spins or orbitals brings, so the crystal may be unstable against one.", "The hull is built from a list of measured and predicted phases of these elements, in the same method. Most of those were relaxed by a learned potential and then loosely by DFT, which in a few left the potential's cell as it was.", "In our tests the cohesive energies of 22 transition metals missed by 0.4 eV per atom on average, and a compound carries its elements' errors in proportion.", "The states at the Fermi level are averaged over about 0.1 eV.", "A label such as P1 counts that element's sites, in the structure's order.", "The formation energy is relative to bcc Nb, bcc V and black P (measured enthalpies usually start from red P or else from white P, which lies higher)."], "structure": {"cell": {"a": 6.567, "c": 3.346}, "sites": [["Nb", "3f", 0.4061, 0, 0], ["V", "3g", 0.7476, 0, 0.5], ["P", "1a", 0, 0, 0], ["P", "2d", "1/3", "2/3", 0.5]], "relaxed_in": "r²SCAN", "before_relaxation": {"source": "a calculated one from the Open Quantum Materials Database", "space_group": "P-62m", "cell": {"a": 6.589, "c": 3.355}, "sites": [["Nb", "3f", 0.4068, 0, 0], ["V", "3g", 0.7483, 0, 0.5], ["P", "1a", 0, 0, 0], ["P", "2d", "1/3", "2/3", 0.5]]}}, "values": {"formation_energy_eV_per_atom": -0.959, "energy_above_hull_meV_per_atom": 32, "cohesive_energy_eV_per_atom": 5.79, "band_gap_eV": 0.0, "states_at_fermi_level_per_eV_per_atom": 0.38, "unenhanced_sommerfeld_coefficient_mJ_per_K2_per_mol_of_atoms": 0.9, "density_g_per_cm3": 6.97, "volume_Å3_per_atom": 13.88, "magnetic_order": "none", "dimensions_of_bonding": 3, "is_polar": false, "nearest_neighbours_Å": {"V–P": 2.35, "Nb–P": 2.6}, "neighbours": {"Nb": "5 P (4 at 2.60 and 1 at 2.67 Å), 6 V (2 at 2.80 and 4 at 2.87 Å) and 6 Nb (2 at 3.35 and 4 at 3.45 Å)", "V": "4 P (2 at 2.35 and 2 at 2.50 Å), 6 Nb (2 at 2.80 and 4 at 2.87 Å) and 4 V (2 at 2.87 and 2 at 3.35 Å) [VP₄ tetrahedron, angles 91 to 117°]", "P1": "6 V at 2.35 Å and 3 Nb at 2.67 Å [PV₆Nb₃ tricapped trigonal prism]", "P2": "3 V at 2.50 Å and 6 Nb at 2.60 Å"}, "lowest_mixture_of_other_formulas": [{"formula": "Nb7P4", "space_group": "C2/m", "share_of_atoms": 0.458, "formation_energy_eV_per_atom": -0.972, "structure_is_from": "the Materials Project"}, {"formula": "V2P", "space_group": "Pnma", "share_of_atoms": 0.375, "formation_energy_eV_per_atom": -0.871, "structure_is_from": "the Materials Project"}, {"formula": "NbV2P", "space_group": "Cmcm", "share_of_atoms": 0.167, "formation_energy_eV_per_atom": -0.786, "structure_is_from": "Alexandria"}], "energy_above_that_mixture_meV_per_atom": -55}, "notes_on_the_results": {"notes": ["Through its 5 P, Nb shares edges with 6 Nb and 6 V, and corners with 10 Nb (Nb–P–Nb 120 to 135°) and 6 V. Through its 4 P, V shares edges with 6 Nb and 2 V, and corners with 6 Nb and 10 V (V–P–V 91 to 139°).", "The crystal lies 32 meV per atom above another structure of this formula, one from the Materials Project in space group Pnma. That structure has a formation energy of −0.990 eV per atom and 13.9 Å³ per atom, and is listed with 12 atoms in its primitive cell. On its own mesh of k-points, that structure's gap is zero in r²SCAN. The Materials Project or the COD lists a sample in that space group.", "No lower state came from starting with parallel or opposed spins."]}, "run_times": {"relaxation_and_ground_state": ["The learned potential PET-OMat, first guess at the structure, which DFT may not use (9 atoms): 9 s on 4 vCPUs (AMD EPYC).", "r²SCAN single point, 11 runs: from 7 s (9 atoms, 324 k-points, light settings) to 56 s (18 atoms, 162 k-points, spin-polarised, light settings) on 4 vCPUs (Intel Xeon), summing to 4.0 min.", "r²SCAN single point, 3 runs (18 atoms, spin-polarised, light settings): from 26 s (198 k-points) to 35 s (216 k-points) on 16 vCPUs (Intel Xeon), summing to 94 s.", "r²SCAN relaxation (9 atoms, 396 k-points, 6 steps): 24 s on 4 vCPUs (Intel Xeon).", "r²SCAN relaxation (9 atoms, 960 k-points, 4 steps): 10 s on 16 vCPUs (Intel Xeon).", "r²SCAN single point with band energies (9 atoms, 432 k-points, bands at 162 k-points): 30 s on 4 vCPUs (Intel Xeon).", "Together these used 48 vCPU-minutes."]}}